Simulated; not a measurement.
{"material": "AlN with B on 8.33% of the cation sites, as a (0001) film at +3% biaxial strain", "series": ["AlN with 4 X on cation sites, in a cell of 48 formula units, as a film at +3% strain: the element X changes", "AlN with n B on cation sites, in a cell of 48 formula units, as a film at +3% strain: the number n changes", "AlN with 4 B on cation sites, in a cell of 48 formula units, as a film: the strain changes", "Wurtzites with 4 B on cation sites, in a cell of 48 formula units, as a film at +3% strain: the host changes"], "method": "Plane-wave PAW DFT in our DFT code, with static nuclei, in a neutral periodic cell of 48 formula units, Al44B4N48. Structures were searched with the learned potential PET-MAD, which also proposed the steps, and relaxed on r²SCAN+rVV10's forces at the k-point (¼, ¼, ¼). Values in r²SCAN, PBEsol and LDA are each relaxed again in that functional, on its own lattice, and HSE06's are single points on the r²SCAN+rVV10 structures. Energies, gaps and charges are taken on four k-points that include Γ, after a search for lower electronic states, which also tries spin in the main method, and in the others if the gap is narrow. A gap is between the last filled and the first empty level there, a defect's included. The smooth cutoff is centred at 570 eV, or 510 eV in HSE06. The film is a bulk cell with no surfaces, whose plane is held at this strain from the same composition's stress-free wurtzite phase (positive is tensile). Its height is free. The cations are in one fixed quasi-random arrangement. Coordinations are Hoppe's effective ones, with their weighted bond lengths. The dopants' and vacancies' sites aren't searched again in the reversed state, so it can differ in energy. Uniform reversal is a climbing elastic band on which the columns of atoms along c are held in step. The atoms are otherwise free. A barrier is its top over the starting state. That top wasn't tested for a second unstable direction, so a lower way may lie beside it. The polarisation is half the charge that a reversal moves along c, by Berry phases. Those phases, and the images' and the reversed state's energies, are at (¼, ¼, ¼). The steepest slope is the field along c at which the band's own path would run downhill throughout. Nothing is relaxed in a field, so it only estimates the intrinsic coercive field. Real films switch by nuclei and moving walls, at lower fields. The free path holds no atoms, and its barrier depends on the cell's size. It was searched with PET-MAD, on which its way between the saddles rests. The other methods have only the saddle that is highest in the main one.", "known_errors": ["The checks against measurements give mean differences, for r²SCAN+rVV10 unless another method is named. Our marks were set beforehand. A value's is in brackets, and changes between compositions or stresses have to be within 50% of their size, with 80% going the right way.", "The polarisation, against the remanent one of AlScN, AlBN, AlYN, AlGdN, GaScN and ZnMgO films: 7% off on 15 values (mark 10%); the changes are 37% off; 6 of 6 go the right way. This met our marks.", "The steepest slope of a uniform reversal's energy against its polarisation, in stress-free cells, against alloy films' coercive fields: 4.0 times as large on 9 values (mark 50%). This missed our marks. In clamped AlScN it's 6 times. Films switch by nuclei and moving walls.", "That slope's relative changes, against those of coercive fields: the changes are 39% off; 12 of 14 go the right way. This met our marks.", "Barriers have no measured values. Other dopants weren't checked, nor the effects of vacancies.", "VASP's r²SCAN+rVV10 differs by 1% on 6 barriers (of 228 meV per formula unit on average).", "In undoped crystals, on 24 barriers (of 409 meV per formula unit on average), the differences from the RPA are 3% for r²SCAN+rVV10, 4% for r²SCAN, 8% for PBEsol, 4% for LDA and 2% for HSE06.", "The free path is searched twice, the second time harder, and the lower sound one is kept. ", "Our DFT code warns that the Berry phases' mesh is coarse, but 2×2×4 k-points changed 7 polarisations by 0.2% at most.", "Another quasi-random arrangement of the dopants changed 12 uniform barriers by 4% on average, and 19 meV per formula unit at most."], "starting_state": {"r²SCAN+rVV10": {"a_A": 3.153, "c_A": 4.816, "c_over_a": 1.527, "mean_u": 0.3895, "least_and_most_buckling_of_a_column_A": [0.48, 0.68], "volume_per_cation_site_A3": 20.73, "by_element": {"Al": {"coordination": 4.0, "bond_A": 1.911, "bader_charge_e": 2.5}, "B": {"coordination": 3.9, "bond_A": 1.679, "bader_charge_e": 2.16}, "N": {"coordination": 3.8, "bond_A": 1.877, "bader_charge_e": -2.47}}, "mean_stress_in_the_plane_GPa": 13.2}, "gap_eV": {"r²SCAN+rVV10": 4.35, "HSE06": 5.1}}, "uniform_reversal": {"by the layered hexagonal structure": {"motion": "Each buckled layer flattens, and buckles the other way.", "barrier_meV_per_formula_unit": {"r²SCAN+rVV10": 233.6, "r²SCAN": 238.6, "PBEsol": 210.7, "LDA": 214.2, "HSE06": 232.4}, "polarisation_uC_per_cm2": {"r²SCAN+rVV10": 125.1, "r²SCAN": 125.2, "PBEsol": 123.0, "LDA": 124.8}, "steepest_slope_as_a_field_there_and_back_MV_per_cm": {"r²SCAN+rVV10": [25.2, 25.2], "r²SCAN": [25.6, 25.7], "PBEsol": [22.6, 22.8], "LDA": [23.4, 23.4]}, "reversed_state's_energy_meV_per_formula_unit": {"r²SCAN+rVV10": 0.0, "r²SCAN": 0.0, "PBEsol": 0.1, "LDA": 0.1}, "r²SCAN+rVV10": {"anions'_mean_travel_against_the_cations_A": 1.065, "effective_charge_of_an_anion_over_that_travel_e": -3.04, "images": {"charge_switched_uC_per_cm2": [0.0, 8.2, 19.4, 35.9, 59.9, 90.5, 124.6, 159.6, 190.4, 214.3, 231.0, 242.2, 250.2], "energy_meV_per_formula_unit": [0.0, 13.4, 48.1, 100.9, 165.6, 216.8, 234.1, 216.4, 165.0, 100.7, 47.2, 12.9, 0.0], "largest_force_left_eV_per_A": 0.02}}, "top": {"r²SCAN+rVV10": {"a_A": 3.153, "c_A": 4.372, "c_over_a": 1.387, "mean_u": 0.4996, "least_and_most_buckling_of_a_column_A": [0.0, 0.0], "volume_per_cation_site_A3": 18.82, "by_element": {"Al": {"coordination": 4.0, "bond_A": 1.887, "bader_charge_e": 2.52}, "B": {"coordination": 3.0, "bond_A": 1.53, "bader_charge_e": 2.28}, "N": {"coordination": 3.4, "bond_A": 1.808, "bader_charge_e": -2.5}}, "mean_stress_in_the_plane_GPa": -7.9}, "gap_eV": {"r²SCAN+rVV10": 3.83, "HSE06": 4.56}}}}, "lowest_free_path_found": {"search": "PET-MAD relaxed 10 paths, towards 1 reversed state. The one that was kept, by its r²SCAN+rVV10 top, began as the route by the layered hexagonal structure, taken by single columns. It has 26 high summits in PET-MAD, of which r²SCAN+rVV10 refined 1.", "barrier_meV_per_formula_unit": {"r²SCAN+rVV10": 75.4, "r²SCAN": 72.5, "PBEsol": 74.0, "LDA": 76.8, "HSE06": 73.6}, "r²SCAN+rVV10": {"barrier_eV_per_cell": 3.62, "barrier_over_the_lowest_uniform_one": 0.32, "columns_at_the_top": {"under a fifth of the way": 10, "on their way": 1, "over four fifths of the way": 13}}, "top": {"r²SCAN+rVV10": {"a_A": 3.153, "c_A": 4.876, "c_over_a": 1.546, "mean_u": 0.5202, "least_and_most_buckling_of_a_column_A": [-0.7, 0.55], "volume_per_cation_site_A3": 20.99, "by_element": {"Al": {"coordination": 4.0, "bond_A": 1.907, "bader_charge_e": 2.5}, "B": {"coordination": 3.7, "bond_A": 1.658, "bader_charge_e": 2.17}, "N": {"coordination": 3.8, "bond_A": 1.87, "bader_charge_e": -2.47}}, "mean_stress_in_the_plane_GPa": 11.9}, "gap_eV": {"r²SCAN+rVV10": 3.99, "HSE06": 4.72}}}, "changes": {"from": "AlN with B on 8.33% of the cation sites, as a (0001) film at 0% biaxial strain", "the barrier to uniform reversal by the layered hexagonal structure, in meV per formula unit": {"r²SCAN+rVV10": -166.3, "r²SCAN": -161.5, "PBEsol": -162.9, "LDA": -171.4, "HSE06": -163.2, "methods_agree_on_the_sign": "yes"}, "the barrier on the lowest free path found, in meV per formula unit": {"r²SCAN+rVV10": -10.2, "r²SCAN": -9.2, "PBEsol": -10.1, "LDA": -11.0, "HSE06": -8.8, "methods_agree_on_the_sign": "yes"}, "the polarisation that reverses by the layered hexagonal structure, in μC/cm²": {"r²SCAN+rVV10": -13.8, "r²SCAN": -13.4, "PBEsol": -14.7, "LDA": -15.1, "methods_agree_on_the_sign": "yes"}}, "r²SCAN+rVV10_structure_at_the_top_by_the_layered_hexagonal_structure": {"cell_A": [[9.459, 0.0, 0.0], [0.0, 10.923, 0.0], [0.0, 0.0, 8.744]], "fractional_positions": {"Al": "0.9983 0.9983 0.9732; 0.1652 0.2501 0.9712; 0.9979 0.1670 0.2291; 0.1692 0.4170 0.2192; 0.0077 0.9990 0.4714; 0.1762 0.2470 0.4732; 0.0007 0.1664 0.7157; 0.1794 0.4170 0.7228; 0.9998 0.5003 0.9701; 0.1676 0.7483 0.9740; 0.9946 0.6671 0.2283; 0.1714 0.9172 0.2180; 0.0082 0.5015 0.4737; 0.1777 0.7476 0.4700; 0.0029 0.6681 0.7158; 0.1738 0.9169 0.7260; 0.3349 0.9999 0.9725; 0.5017 0.2548 0.9848; 0.3347 0.1612 0.2171; 0.4966 0.4260 0.2219; 0.4895 0.2542 0.4639; 0.3376 0.1702 0.7301; 0.3394 0.4958 0.9767; 0.5045 0.7476 0.9619; 0.3413 0.6629 0.2158; 0.5014 0.9109 0.2161; 0.4945 0.7466 0.4819; 0.3383 0.6550 0.7268; 0.4955 0.9193 0.7278; 0.6677 0.0014 0.9725; 0.8326 0.2524 0.9720; 0.6654 0.1684 0.2297; 0.8283 0.4267 0.2304; 0.6556 0.0024 0.4726; 0.8318 0.2534 0.4734; 0.6610 0.1754 0.7164; 0.8262 0.4179 0.7148; 0.6646 0.5018 0.9711; 0.8298 0.7481 0.9627; 0.8271 0.9105 0.2306; 0.6498 0.5035 0.4758; 0.8277 0.7475 0.4820; 0.6605 0.6621 0.7201; 0.8316 0.9184 0.7143", "B": "0.3345 0.9978 0.4723; 0.4977 0.4153 0.7279; 0.3357 0.4977 0.4646; 0.6668 0.6672 0.2258", "N": "0.9989 0.9955 0.2302; 0.1687 0.2492 0.2300; 0.0007 0.1697 0.4698; 0.1954 0.4260 0.4772; 0.0025 0.9981 0.7140; 0.1683 0.2495 0.7140; 0.9991 0.1655 0.9746; 0.1642 0.4158 0.9650; 0.0020 0.4987 0.2305; 0.1713 0.7494 0.2292; 0.0013 0.6722 0.4668; 0.1951 0.9260 0.4731; 0.0027 0.4995 0.7130; 0.1732 0.7466 0.7145; 0.9995 0.6671 0.9771; 0.1630 0.9139 0.9705; 0.3367 0.9965 0.1956; 0.4984 0.2514 0.2312; 0.3359 0.1394 0.4735; 0.4717 0.4278 0.4481; 0.3352 0.0050 0.7488; 0.4962 0.2753 0.7165; 0.3351 0.1726 0.9733; 0.5086 0.4162 0.0009; 0.3272 0.5017 0.1965; 0.5245 0.7373 0.2270; 0.3354 0.6387 0.4729; 0.4723 0.9235 0.4690; 0.3615 0.4853 0.7451; 0.4932 0.7533 0.7166; 0.3357 0.6679 0.9699; 0.5061 0.9127 0.9743; 0.6644 0.0011 0.2297; 0.8305 0.2562 0.2241; 0.6615 0.1725 0.4759; 0.8278 0.4228 0.4745; 0.6626 0.0041 0.7150; 0.8341 0.2508 0.7209; 0.6649 0.1679 0.9699; 0.8318 0.4203 0.9703; 0.6667 0.5284 0.2292; 0.8070 0.7373 0.2232; 0.6626 0.6673 0.5016; 0.8304 0.9167 0.4708; 0.6387 0.4827 0.7170; 0.8356 0.7502 0.7211; 0.6667 0.6638 0.9432; 0.8320 0.9157 0.9738"}}, "run_times": ["one route's r²SCAN+rVV10 relaxations and elastic bands in our DFT code, with starts and steps from PET-MAD (96 atoms): 532 s on 8 vCPUs (AMD EPYC).", "a search for paths with PET-MAD, and its r²SCAN+rVV10 saddles in our DFT code, 2 runs (96 atoms): 2,559 to 5,735 s each on 16 vCPUs (AMD EPYC).", "r²SCAN+rVV10 single points in our DFT code, with a search for lower electronic states and Bader charges (96 atoms): 147 s on 16 vCPUs (AMD EPYC).", "the phases, bands and saddle relaxed again in r²SCAN, in our DFT code, with steps from PET-MAD (96 atoms): 472 s on 8 vCPUs (AMD EPYC).", "r²SCAN single points in our DFT code, with a search for lower electronic states (96 atoms): 39 s on 16 vCPUs (AMD EPYC).", "the phases, bands and saddle relaxed again in PBEsol, in our DFT code, with steps from PET-MAD (96 atoms): 256 s on 8 vCPUs (AMD EPYC).", "PBEsol single points in our DFT code, with a search for lower electronic states (96 atoms): 16 s on 16 vCPUs (AMD EPYC).", "the phases, bands and saddle relaxed again in LDA, in our DFT code, with steps from PET-MAD (96 atoms): 297 s on 8 vCPUs (AMD EPYC).", "LDA single points in our DFT code, with a search for lower electronic states (96 atoms): 22 s on 16 vCPUs (AMD EPYC).", "HSE06 single points in our DFT code, with a search for lower electronic states (96 atoms): 28 s on one H200.", "r²SCAN+rVV10 single points in our DFT code, with a search for lower electronic states and Berry phases (96 atoms): 62 s on 16 vCPUs (AMD EPYC).", "r²SCAN single points in our DFT code, with a search for lower electronic states and Berry phases (96 atoms): 80 s on 16 vCPUs (AMD EPYC).", "PBEsol single points in our DFT code, with a search for lower electronic states and Berry phases (96 atoms): 58 s on 16 vCPUs (AMD EPYC).", "LDA single points in our DFT code, with a search for lower electronic states and Berry phases (96 atoms): 43 s on 16 vCPUs (AMD EPYC)."]}